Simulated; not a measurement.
{"formula": "La2Si2O7", "space_group": "P-1", "property": "core-level binding energy in X-ray photoemission", "of": {"line": "Si 2p3/2"}, "method": {"name": "HSE06 without the valence electrons' spin–orbit coupling, with a core electron taken out of one atom in a supercell of 88 atoms, and the valence electrons relaxed (ΔSCF)", "program": "dft", "known_error": "In our tests without moments, this calculation in HSE06 missed 25 measured lines of B to Ti by 0.45 eV on average, mostly on the low side."}, "notes": ["The hole leaves the supercell charged. The DFT code adds 0.55 eV for its periodic images, with the electrons' permittivity of 3.4 to 3.5 that it gives in r²SCAN.", "Counted from the valence band's top, an energy tells as much of that top as of the atom's charge, and a spectrum that is counted from the Fermi level would lie higher.", "The sites of Si are numbered as the structure lists them, and a value without a site is the mean over its atoms.", "The energies are the calculation's own, with no measured line to set their scale. In the supercell, the DFT code's search for a lower state of the electrons was off. Satellites, vibrations and surfaces are left out.", "The remaining notes are on the crystal's structure and ground state.", "The gap in r²SCAN is typically 20 to 30% too narrow, by our tests."], "structure": {"cell": {"a": 6.82, "b": 6.875, "c": 12.517, "alpha": 82.84, "beta": 88.3, "gamma": 88.88}, "sites": [["La", "2i", 0.0809, 0.3337, 0.1558], ["La", "2i", 0.2377, 0.7152, 0.3517], ["La", "2i", 0.3226, 0.2631, 0.8615], ["La", "2i", 0.3692, 0.8671, 0.6394], ["Si", "2i", 0.1625, 0.8141, 0.0885], ["Si", "2i", 0.1634, 0.1942, 0.4118], ["Si", "2i", 0.2268, 0.3956, 0.6068], ["Si", "2i", 0.4302, 0.7844, 0.8962], ["O", "2i", 0.0037, 0.3266, 0.9517], ["O", "2i", 0.0182, 0.8663, 0.6546], ["O", "2i", 0.0608, 0.9817, 0.1499], ["O", "2i", 0.0766, 0.4155, 0.7086], ["O", "2i", 0.0926, 0.2832, 0.5242], ["O", "2i", 0.2937, 0.6384, 0.8385], ["O", "2i", 0.2974, 0.3521, 0.3363], ["O", "2i", 0.2995, 0.9035, 0.9827], ["O", "2i", 0.3035, 0.5971, 0.5423], ["O", "2i", 0.3085, 0.67, 0.1655], ["O", "2i", 0.3072, 0.0053, 0.447], ["O", "2i", 0.3804, 0.3151, 0.045], ["O", "2i", 0.4026, 0.2505, 0.6531], ["O", "2i", 0.4886, 0.9621, 0.8039]], "relaxed_in": "r²SCAN", "starting_structure": "a measured one from the Crystallography Open Database"}, "values": {"binding_energy_from_the_valence_band_top_eV": 98.18, "binding_energy_from_the_valence_band_top_by_site_eV": {"Si1": 97.98, "Si2": 98.32, "Si3": 98.3, "Si4": 98.13}, "counted_from": "the valence band's top"}, "ground_state": {"method": "r²SCAN", "program": "dft", "energy_above_hull_meV_per_atom": 0, "magnetic_order": "none"}, "notes_on_the_results": {"notes": ["The same calculation in plain r²SCAN gives a mean of 100.67 eV. Part of that difference is the core's own, and alike in all of the element's crystals."]}, "run_times": {"this_property": ["HSE06 single point (44 atoms, 8 k-points): 42 s on 16 vCPUs (AMD EPYC).", "r²SCAN DFPT permittivity and Born charges with their ground state (44 atoms, 16 k-points, further k-points of its own for the field's response): 4 s on one H100 GPU.", "pydefect, image-charge correction: 2 s on 4 vCPUs (Intel Xeon).", "HSE06 ΔSCF core-level binding energy from a ground state and a spin-polarised core-hole run, 4 runs (88 atoms, 4 k-points): 30 to 33 min each on 32 vCPUs (AMD EPYC), summing to 2.1 h.", "r²SCAN single point (44 atoms, 8 k-points): 21 s on 4 vCPUs (AMD EPYC).", "r²SCAN ΔSCF core-level binding energy from a ground state and a spin-polarised core-hole run, 4 runs (88 atoms, 4 k-points): 85 to 99 s each on 16 vCPUs (AMD EPYC), summing to 6.1 min.", "Together these used 68 vCPU-hours and 4 s of an H100."]}}